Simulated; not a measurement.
{"material": "amorphous As₄₆Ge₂₀Se₃₄", "nominal_atomic_percent": {"As": 46.0, "Ge": 20.0, "Se": 34.0}, "how_its_cells_were_made": "A learned potential (a NEP) cooled 6 melts of about 100 atoms (starting temperature 1200 K) at 0.7 K/ps, under 0.3 GPa, and another, PET-MAD, annealed them. VASP, in r²SCAN+rVV10 without spin, then relaxed each glass's atoms and volume at 0 K. The melts were cooled under a load, which was chosen to bring six trial glasses near their measured densities. So fast a quench leaves more disorder than a real glass has, and the composition may really crystallise or unmix.", "cell": "Number 5 of 6. One cell's values scatter about the glass's.", "atoms_in_the_cell": {"As": 46, "Ge": 20, "Se": 34}, "structure": {"method": "A learned potential's quench, last relaxed in r²SCAN+rVV10 by our DFT code.", "cubic_cell_side_angstrom": 13.964, "positions_angstrom": {"As": [[4.37, 9.38, 10.43], [3.49, 10.72, 3.84], [2.3, 12.25, 2.3], [10.92, 12.49, 4.52], [1.46, 2.23, 9.53], [3.69, 3.8, 3.63], [9.52, 9.52, 6.54], [2.64, 3.2, 7.6], [8.18, 13.72, 9.69], [10.2, 12.77, 8.55], [7.2, 8.89, 7.05], [13.95, 2.81, 2.21], [2.58, 6.45, 8.28], [11.75, 1.75, 9.29], [2.46, 8.43, 13.86], [12.8, 4.83, 3.0], [9.89, 10.6, 9.73], [12.75, 4.52, 7.94], [6.77, 8.87, 10.92], [4.0, 1.28, 6.94], [7.18, 3.39, 5.57], [7.64, 5.15, 2.43], [2.3, 0.18, 13.22], [11.01, 1.02, 4.13], [5.23, 7.9, 3.71], [4.14, 4.64, 8.98], [11.1, 0.28, 0.22], [7.25, 6.78, 4.33], [3.75, 11.45, 6.22], [7.03, 12.84, 6.28], [12.56, 0.71, 2.2], [2.91, 4.4, 11.15], [3.94, 5.57, 0.65], [5.87, 10.26, 3.3], [10.89, 2.99, 7.33], [2.11, 0.08, 5.78], [12.83, 3.8, 10.29], [5.44, 4.01, 1.86], [8.99, 12.1, 11.48], [6.34, 5.6, 6.37], [6.41, 12.41, 8.65], [4.81, 5.61, 12.28], [13.5, 10.0, 12.12], [4.22, 8.31, 8.21], [2.73, 0.52, 3.36], [1.54, 6.43, 10.5]], "Ge": [[0.62, 11.84, 9.72], [7.53, 10.25, 9.06], [6.08, 10.67, 5.76], [10.72, 4.54, 11.34], [12.47, 7.05, 5.66], [8.8, 0.65, 1.17], [8.93, 3.86, 8.47], [5.03, 2.27, 4.96], [3.35, 7.55, 11.72], [5.38, 7.41, 1.3], [0.13, 9.55, 3.49], [11.36, 6.38, 0.0], [0.57, 6.38, 1.89], [5.3, 1.05, 13.12], [2.84, 0.63, 10.79], [9.74, 11.66, 2.54], [9.28, 8.32, 4.44], [13.8, 1.0, 8.12], [13.32, 3.41, 13.9], [9.32, 12.01, 6.33]], "Se": [[7.6, 6.74, 0.68], [2.33, 8.62, 3.66], [5.13, 0.34, 3.5], [4.5, 12.85, 13.47], [3.4, 2.13, 0.16], [7.52, 1.84, 13.49], [0.21, 5.57, 4.89], [7.71, 12.62, 1.77], [2.91, 12.45, 9.75], [7.19, 2.38, 7.74], [9.05, 1.95, 3.15], [13.64, 12.59, 7.71], [10.62, 6.38, 4.31], [8.67, 3.51, 10.79], [8.53, 6.04, 7.8], [5.07, 1.49, 10.76], [1.61, 10.57, 13.18], [2.51, 9.76, 7.31], [11.27, 11.89, 0.71], [13.21, 12.36, 11.64], [10.57, 6.87, 11.68], [0.27, 11.92, 3.54], [4.64, 9.44, 0.29], [13.89, 5.73, 13.4], [12.08, 6.81, 7.98], [0.19, 1.63, 5.8], [7.28, 10.7, 12.45], [13.02, 8.42, 1.76], [9.14, 9.37, 2.32], [3.84, 5.46, 5.27], [12.93, 9.37, 5.56], [10.86, 3.77, 13.72], [13.83, 1.69, 12.5], [0.3, 9.5, 9.84]]}}, "density": {"method": "The volume that VASP's r²SCAN+rVV10 gave after the learned potential's quench.", "known_error": "It was about 4% under the measured density in 32 chalcogenide glasses and films.", "g_per_cm3": 4.62}, "thermal_conductivity": {"method": "Calculated by the harmonic theory of Allen and Feldman, in r²SCAN+rVV10 without spin, by our plane-wave PAW DFT code. That relaxed the cell's atoms again at its volume, to 0.003 eV/Å, and found its force constants by perturbation theory, at 300 eV and Γ. They were interpolated to 4×4×4 wavevectors, with the long-ranged forces of the Born charges. A mode's diffusivity sums its couplings to the others by the heat flux, and we gave that sum's delta function a Gaussian's standard deviation of 0.46 meV, which is four spacings of the lower half of the modes. The modes have Bose–Einstein statistics, and the structure is frozen at every temperature. Anharmonicity, the long free paths of sound waves, any electrons' heat and a film's interfaces are left out.", "known_error": "It usually reads low, and it failed its check on changes. For about 35 chalcogenide glasses and films at room temperature, it gave a median of about 0.75 of the measured value, and 0.6 to 1.15 for eight in ten. Most bulk selenides read about 0.7, as did Ge₂Sb₂Te₅, the best-measured film, while one laboratory's films and two Te-rich glasses mostly read high. It followed the changes among bulk Ge–Ga–Se glasses, but among like tellurides it did worse than assuming none. Other temperatures are unchecked, and many such glasses soften or crystallise below 600 K.", "at_300_k_w_per_m_k": 0.145, "along_x_y_and_z_at_300_k_w_per_m_k": [0.127, 0.157, 0.152], "by_temperature_w_per_m_k": {"100 K": 0.129, "150 K": 0.138, "200 K": 0.142, "250 K": 0.144, "300 K": 0.145, "400 K": 0.147, "500 K": 0.147, "600 K": 0.147}}, "dielectric_response": {"method": "Perturbation theory in r²SCAN+rVV10 by our DFT code, on one shifted k-point, with the ions' part from the harmonic modes at Γ. One soft mode can dominate that part in a cell.", "known_error": "These weren't checked against measurements, and defect levels in a quenched cell's gap can inflate them. In 99 chalcogenide cells the electronic constant was a median 6% above that of a method in VASP, and the static one 9%. In this cell, the program warned that the k-points may be too few for this response.", "electronic_dielectric_constant": 9.46, "static_dielectric_constant": 12.9, "mean_born_charges_e": {"As": 0.19, "Ge": 2.08, "Se": -1.48}}, "run_times": ["r²SCAN+rVV10 relaxation, perturbation theory with a field and Allen–Feldman sums in our DFT code (100 atoms): 993 s on 16 vCPUs (AMD EPYC)."]}